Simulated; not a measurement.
{"material": "amorphous Ge₅₀In₂₀Te₃₀", "nominal_atomic_percent": {"Ge": 50.0, "In": 20.0, "Te": 30.0}, "how_its_cells_were_made": "A learned potential (a NEP) cooled 6 melts of about 100 atoms (starting temperature 1200 K) at 0.7 K/ps, under 0.3 GPa, and another, PET-MAD, annealed them. VASP, in r²SCAN+rVV10 without spin, then relaxed each glass's atoms and volume at 0 K. The melts were cooled under a load, which was chosen to bring six trial glasses near their measured densities. So fast a quench leaves more disorder than a real glass has, and the composition may really crystallise or unmix.", "cell": "Number 4 of 6. One cell's values scatter about the glass's.", "atoms_in_the_cell": {"Ge": 50, "In": 20, "Te": 30}, "structure": {"method": "A learned potential's quench, last relaxed in r²SCAN+rVV10 by our DFT code.", "cubic_cell_side_angstrom": 14.147, "positions_angstrom": {"Ge": [[12.45, 1.26, 0.17], [13.55, 11.58, 6.72], [11.48, 2.17, 9.35], [10.28, 5.34, 10.58], [8.46, 9.23, 11.69], [9.82, 1.53, 11.05], [2.07, 13.27, 13.05], [7.05, 12.8, 13.08], [8.85, 3.7, 11.67], [10.09, 4.54, 6.16], [2.44, 3.69, 10.1], [8.01, 13.31, 2.92], [11.78, 12.57, 2.72], [8.86, 7.26, 10.18], [8.6, 4.44, 14.07], [4.73, 2.29, 13.13], [9.92, 7.92, 8.06], [11.69, 12.21, 5.16], [9.89, 10.57, 5.44], [12.39, 7.8, 8.14], [13.3, 10.74, 2.06], [13.37, 5.54, 8.38], [4.76, 2.94, 10.8], [11.78, 0.86, 2.5], [9.35, 1.31, 2.75], [0.47, 7.59, 2.9], [5.83, 13.27, 1.72], [9.29, 6.89, 5.9], [0.33, 5.17, 10.66], [12.92, 12.53, 8.91], [8.61, 2.02, 0.52], [12.79, 8.95, 3.83], [13.67, 3.51, 14.07], [7.79, 11.65, 4.71], [8.71, 3.08, 4.46], [9.64, 11.83, 1.8], [0.52, 1.78, 7.28], [11.16, 4.42, 8.47], [9.45, 10.26, 7.81], [6.99, 10.2, 8.06], [10.28, 0.76, 13.32], [13.01, 2.06, 4.33], [6.87, 4.08, 10.31], [9.5, 12.6, 13.66], [10.26, 10.81, 12.16], [12.56, 0.57, 7.89], [6.49, 0.84, 0.07], [13.38, 9.16, 6.28], [1.54, 1.41, 9.59], [10.37, 8.41, 4.18]], "In": [[3.09, 1.66, 2.74], [0.7, 4.34, 6.61], [0.85, 13.1, 10.5], [12.31, 6.28, 12.14], [1.22, 5.48, 4.2], [3.1, 6.91, 13.66], [3.77, 9.96, 5.39], [2.58, 9.22, 2.95], [4.57, 12.78, 11.69], [0.09, 9.81, 13.59], [6.73, 7.03, 5.03], [7.95, 0.64, 7.39], [1.69, 9.07, 9.41], [9.37, 9.16, 1.8], [10.54, 11.79, 9.69], [4.68, 2.36, 6.94], [2.04, 12.03, 6.24], [4.96, 3.9, 2.68], [3.03, 13.29, 1.45], [6.15, 10.68, 0.6]], "Te": [[8.31, 13.72, 10.1], [4.62, 0.77, 9.36], [2.95, 11.57, 9.22], [6.59, 9.66, 3.46], [3.48, 9.67, 0.21], [11.7, 4.43, 4.09], [7.45, 8.23, 13.95], [6.21, 10.19, 10.56], [1.28, 11.95, 3.2], [1.61, 8.11, 6.71], [0.38, 6.7, 0.37], [5.28, 8.36, 7.21], [7.67, 5.0, 2.99], [0.62, 3.2, 2.52], [2.17, 1.83, 13.32], [5.18, 4.82, 13.99], [7.39, 3.55, 7.83], [10.66, 0.4, 6.06], [6.17, 12.33, 6.73], [4.03, 6.35, 3.76], [6.39, 1.42, 4.86], [2.82, 6.93, 10.82], [2.43, 0.76, 5.72], [3.36, 4.71, 7.75], [11.34, 8.87, 13.63], [11.32, 4.98, 0.46], [13.19, 9.1, 10.35], [13.45, 2.53, 11.0], [13.46, 13.06, 13.46], [6.33, 6.6, 10.25]]}}, "density": {"method": "The volume that VASP's r²SCAN+rVV10 gave after the learned potential's quench.", "known_error": "It was about 4% under the measured density in 32 chalcogenide glasses and films.", "g_per_cm3": 5.72}, "thermal_conductivity": {"method": "Calculated by the harmonic theory of Allen and Feldman, in r²SCAN+rVV10 without spin, by our plane-wave PAW DFT code. That relaxed the cell's atoms again at its volume, to 0.003 eV/Å, and found its force constants by perturbation theory, at 300 eV and Γ. They were interpolated to 4×4×4 wavevectors. The long-ranged forces of the Born charges are left out in this cell, and the levels there are smeared by 0.05 eV. A mode's diffusivity sums its couplings to the others by the heat flux, and we gave that sum's delta function a Gaussian's standard deviation of 0.37 meV, which is four spacings of the lower half of the modes. The modes have Bose–Einstein statistics, and the structure is frozen at every temperature. Anharmonicity, the long free paths of sound waves, any electrons' heat and a film's interfaces are left out.", "known_error": "It usually reads low, and it failed its check on changes. For about 35 chalcogenide glasses and films at room temperature, it gave a median of about 0.75 of the measured value, and 0.6 to 1.15 for eight in ten. Most bulk selenides read about 0.7, as did Ge₂Sb₂Te₅, the best-measured film, while one laboratory's films and two Te-rich glasses mostly read high. It followed the changes among bulk Ge–Ga–Se glasses, but among like tellurides it did worse than assuming none. Other temperatures are unchecked, and many such glasses soften or crystallise below 600 K.", "at_300_k_w_per_m_k": 0.201, "along_x_y_and_z_at_300_k_w_per_m_k": [0.207, 0.193, 0.202], "by_temperature_w_per_m_k": {"100 K": 0.18, "150 K": 0.192, "200 K": 0.197, "250 K": 0.199, "300 K": 0.201, "400 K": 0.202, "500 K": 0.203, "600 K": 0.203}, "notes_on_the_results": {"cautions": ["Its response to a field was very uneven, or off by over 10% by the program's estimate, so it was run again without the field."]}}, "run_times": ["r²SCAN+rVV10 relaxation, perturbation theory with a field and Allen–Feldman sums in our DFT code (100 atoms): 958 s on 16 vCPUs (AMD EPYC).", "r²SCAN+rVV10 relaxation, perturbation theory and Allen–Feldman sums in our DFT code (100 atoms): 832 s on 16 vCPUs (AMD EPYC)."]}